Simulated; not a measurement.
{"formula": "MnIrO6", "space_group": "C2", "property": "orbital make-up of the electronic states", "method": {"name": "r²SCAN+rVV10, with Löwdin's projections of the states", "program": "our DFT code", "known_error": "In our tests on 61 crystals, our DFT code and VASP agreed within 0.05 eV on a centre and 1 point on a share nine times in ten, but another choice of orbitals often changes a share by 10 to 60% of itself, and typically moves a centre by 0.1 eV, or by 0.3 for an early metal's d and 0.7 for a metal's p."}, "notes": ["Our DFT code projects the states on free atoms' orbitals, made orthogonal by Löwdin's method, and our own script averages over energy, so counts and shares are approximate.", "A shell's centre is the mean energy of the middle 80% of its filled states, over all its element's atoms, and its marks are the means around their 10% and 90% points. Its count includes its share of the bonds, so a formally empty shell has one too.", "What a shell has below the lowest energy that is counted, as in the 2s bands of N, O and F, is left out, so its count can be short.", "Energies are from the valence-band top, and states are counted down to −12 eV. A shell may have gaps between its marks, so its centre is a mean and needn't be a level. Weight in a distant band can pull a mark far out, and the centre too.", "The shares of the highest filled and the lowest empty state are means over any states that are degenerate with them. Those within 0.3 eV can differ, since a flatter band nearby can outweigh that state.", "The rest of the states lies in shells that aren't named, such as most elements' outer s, or in no orbital, as between the atoms. Most metals' empty p shells aren't projected on, so their neighbours' counts and shares take in part of that weight.", "These states are calculated without spin–orbit coupling, which would split Ir 5d, and could mix or swap the make-up of the band edges.", "The remaining notes are on the crystal's structure and ground state.", "The ground state's band edges weren't searched for again with spin–orbit coupling, so its gap with that may be too wide. The ground state's two gaps alone don't show whether spin–orbit coupling has inverted the bands.", "Without a U, the gap in r²SCAN+rVV10 of a compound with moments on an open d shell can be several times too narrow.", "With spin–orbit coupling a gap in r²SCAN+rVV10 is usually too narrow, unless the bands are inverted, so it needn't be nearer the real one than the gap without.", "r²SCAN+rVV10 can choose the wrong magnetic order, or give one to a crystal that really has none."], "caution": "The crystal's structure or ground state is in some doubt; see the notes after the results.", "values": {"filled_shells": {"Mn 3d": {"electrons_per_atom": 4.8, "centre_eV": -3.67, "lower_mark_eV": -6.6, "upper_mark_eV": -1.0}, "Ir 5d": {"electrons_per_atom": 5.8, "centre_eV": -5.99, "lower_mark_eV": -7.2, "upper_mark_eV": -1.5}, "O 2p": {"electrons_per_atom": 4.6, "centre_eV": -3.33, "lower_mark_eV": -6.8, "upper_mark_eV": -1.1}}, "shares_within_0.3_eV_of_the_valence_band_top_percent": {"O 2p": 62, "Ir 5d": 29, "Mn 3d": 6, "the rest": 2}, "shares_within_0.3_eV_of_the_conduction_band_bottom_percent": {"O 2p": 56, "Ir 5d": 31, "Mn 3d": 11, "the rest": 2}, "shares_of_the_highest_filled_state_percent": {"O 2p": 66, "Ir 5d": 28, "Mn 3d": 4, "the rest": 2}, "shares_of_the_lowest_empty_state_percent": {"O 2p": 55, "Ir 5d": 33, "Mn 3d": 11, "the rest": 2}}, "structure": {"cell": {"a": 5.038, "b": 8.64, "c": 4.813, "beta": 111.25}, "sites": [["Mn", "2a", 0, 0, 0], ["Ir", "2a", 0, 0.6665, 0], ["O", "4c", 0.1816, 0.835, 0.2403], ["O", "4c", 0.233, 0.6425, 0.774], ["O", "4c", 0.2281, 0.0243, 0.7741]], "relaxed_in": "r²SCAN+rVV10", "starting_structure": "a calculated one from the Open Quantum Materials Database"}, "ground_state": {"method": "r²SCAN+rVV10", "program": "our DFT code", "energy_above_hull_meV_per_atom": 345, "magnetic_order": "antiferromagnetic"}, "notes_on_the_results": {"notes": ["The remaining notes are on the crystal's structure and ground state.", "Against the structure on which the magnetic orders were first compared, the lowest one's relaxation strains the crystal by up to 1.1% and shifts atoms by up to 0.09 Å."]}, "run_times": {"this_property": ["Our DFT code, r²SCAN+rVV10 single point with density of states (32 atoms, 96 k-points, 539-point k-mesh for the density of states, spin-polarised): 7.6 min on 16 vCPUs (AMD EPYC)."]}}